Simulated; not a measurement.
{"material": "amorphous Be₂Tm₂O₅ on GaN", "family": "amorphous insulators on GaN and silicon carbide", "design": {"channel": "GaN", "host": "Tm", "guest": "Be", "share": 0.5, "nitrogen": 0}, "what": "one periodic stack of amorphous Be₂Tm₂O₅ and GaN(0001), with two interfaces", "formula": "Be28Ga120Tm28H18N120O79", "method": "Quenched from the melt with the learned potential PET-MAD, and partly relaxed in r²SCAN (our DFT code) with the channel's inner planes held. The barriers use this stack's line-up, HSE06 edges for the channel, and dielectric-dependent PBE0 edges for the vibrating glass. The channel is two mirrored halves, whose backs are capped with hydrogen and face each other across a gap.", "check_against_measurements": {"summary": "Barriers for holes were compared with 18 photoemission values from three groups, mostly of simple oxides on GaN. A change of insulator within one group's values was 0.63 eV off, against 1.03 eV for predicting no change, but among the metal oxides alone it was hardly better than predicting no change. Barriers for electrons failed the same check (1.6 eV off, no better than no change), and oxynitrides, the interface's own dipole and the other properties are unchecked.", "properties": {"barrier for holes": {"bar": "missed, with an error in a change of 0.63 eV, where 0.5 was allowed and predicting no change gives 1.03", "least_change_taken_as_resolved": "0.65 eV"}}, "failed": {"barrier for electrons": "an error in a change of 1.63 eV, against a bar of 0.50 and 1.60 for predicting no change"}}, "known_limit": "Against 12 measured cases on GaN and SiC, ten of this method's conduction edges were within about 0.8 eV, as often high as low. MgO's was about 3 eV too low, and that of an oxide of Al and Ti 1.5 eV too high. So a change in the barrier for electrons between insulators was no better than predicting none. Where our DFT code holds a lanthanide's 4f shell in the core, it uses pslibrary's PAW files with an added f projector. That projector was set by agreement with VASP, so a repeat in VASP isn't wholly independent.", "caveats": ["The learned potential treated Tm as Lu. DFT has Tm with its 4f shell in the core, so the edges leave out any 4f levels.", "By our own rule, a cell is partly crystallised if its cations' strongest Bragg peak is over half a perfect crystal's. Glassy ones have 0.15 to 0.4 of it, and some lie between.", "The hybrid's gaps of these glasses can miss those of real films by about 2 eV either way. Silica's is 9.9 eV against a measured 8.9 (Afanas'ev and Stesmans, 2000), and MgO's barriers on GaN are 2.3 eV for holes and 0.1 for electrons, against a measured 1.2 and 2.8 (Supardan and colleagues, 2019)."], "quench_ps": 14.1, "partly_crystallised": false, "strongest_bragg_peak_of_the_cations": 0.172, "barriers_ev": {"electrons": 2.249, "holes": 1.011}, "r2scan_gap_at_one_k_point_ev": 2.229, "largest_force_left_ev_angstrom": 0.316, "structure_from_learned_potential": {"lattice_angstrom": [[9.567, 5.524, 0.0], [-9.567, 5.524, 0.0], [0.0, 0.0, 45.19]], "sites_fractional": [["Ga", 0.9967, 0.5014, 0.6237], ["Ga", 0.1636, 0.8333, 0.6213], ["Ga", 0.9997, 0.9976, 0.6183], ["Ga", 0.1663, 0.3325, 0.6192], ["Ga", 0.3307, 0.6648, 0.6186], ["Ga", 0.3262, 0.1625, 0.621], ["Ga", 0.4919, 0.4966, 0.6199], ["Ga", 0.6644, 0.8359, 0.6169], ["Ga", 0.4952, 0.9939, 0.6204], ["Ga", 0.6631, 0.3295, 0.6226], ["Ga", 0.8271, 0.6641, 0.6225], ["Ga", 0.8295, 0.1611, 0.6199], ["N", 0.162, 0.6649, 0.6076], ["N", 0.331, 0.9984, 0.6064], ["N", 0.1646, 0.1657, 0.6052], ["N", 0.3313, 0.5003, 0.6046], ["N", 0.4968, 0.8319, 0.6048], ["N", 0.4963, 0.3309, 0.6081], ["N", 0.662, 0.6645, 0.6064], ["N", 0.8329, 0.9983, 0.6051], ["N", 0.6623, 0.1633, 0.6071], ["N", 0.829, 0.4982, 0.6084], ["N", 0.9941, 0.826, 0.6065], ["N", 0.9968, 0.3342, 0.608], ["Ga", 0.1653, 0.6662, 0.5638], ["Ga", 0.3331, 0.9998, 0.5635], ["Ga", 0.1671, 0.1669, 0.5627], ["Ga", 0.3335, 0.5002, 0.5624], ["Ga", 0.4993, 0.8334, 0.5623], ["Ga", 0.4997, 0.3328, 0.564], ["Ga", 0.6665, 0.6659, 0.5632], ["Ga", 0.8339, 0.0004, 0.5623], ["Ga", 0.6659, 0.1664, 0.5636], ["Ga", 0.833, 0.4999, 0.5644], ["Ga", 0.999, 0.8315, 0.5634], ["Ga", 0.9997, 0.3342, 0.564], ["N", 0.0, 0.5, 0.5493], ["N", 0.1667, 0.8333, 0.5493], ["N", 0.0, 0.0, 0.5493], ["N", 0.1667, 0.3333, 0.5493], ["N", 0.3333, 0.6667, 0.5493], ["N", 0.3333, 0.1667, 0.5493], ["N", 0.5, 0.5, 0.5493], ["N", 0.6667, 0.8333, 0.5493], ["N", 0.5, 0.0, 0.5493], ["N", 0.6667, 0.3333, 0.5493], ["N", 0.8333, 0.6667, 0.5493], ["N", 0.8333, 0.1667, 0.5493], ["Ga", 0.0, 0.5, 0.5059], ["Ga", 0.1667, 0.8333, 0.5059], ["Ga", 0.0, 0.0, 0.5059], ["Ga", 0.1667, 0.3333, 0.5059], ["Ga", 0.3333, 0.6667, 0.5059], ["Ga", 0.3333, 0.1667, 0.5059], ["Ga", 0.5, 0.5, 0.5059], ["Ga", 0.6667, 0.8333, 0.5059], ["Ga", 0.5, 0.0, 0.5059], ["Ga", 0.6667, 0.3333, 0.5059], ["Ga", 0.8333, 0.6667, 0.5059], ["Ga", 0.8333, 0.1667, 0.5059], ["N", 0.1667, 0.6667, 0.4918], ["N", 0.3333, 1.0, 0.4918], ["N", 0.1667, 0.1667, 0.4918], ["N", 0.3333, 0.5, 0.4918], ["N", 0.5, 0.8333, 0.4918], ["N", 0.5, 0.3333, 0.4918], ["N", 0.6667, 0.6667, 0.4918], ["N", 0.8333, 1.0, 0.4918], ["N", 0.6667, 0.1667, 0.4918], ["N", 0.8333, 0.5, 0.4918], ["N", 0.0, 0.8333, 0.4918], ["N", 1.0, 0.3333, 0.4918], ["Ga", 0.1667, 0.6667, 0.4485], ["Ga", 0.3333, 1.0, 0.4485], ["Ga", 0.1667, 0.1667, 0.4485], ["Ga", 0.3333, 0.5, 0.4485], ["Ga", 0.5, 0.8333, 0.4485], ["Ga", 0.5, 0.3333, 0.4485], ["Ga", 0.6667, 0.6667, 0.4485], ["Ga", 0.8333, 1.0, 0.4485], ["Ga", 0.6667, 0.1667, 0.4485], ["Ga", 0.8333, 0.5, 0.4485], ["Ga", 0.0, 0.8333, 0.4485], ["Ga", 1.0, 0.3333, 0.4485], ["N", 0.0, 0.5, 0.4343], ["N", 0.1667, 0.8333, 0.4343], ["N", 0.0, 0.0, 0.4343], ["N", 0.1667, 0.3333, 0.4343], ["N", 0.3333, 0.6667, 0.4343], ["N", 0.3333, 0.1667, 0.4343], ["N", 0.5, 0.5, 0.4343], ["N", 0.6667, 0.8333, 0.4343], ["N", 0.5, 0.0, 0.4343], ["N", 0.6667, 0.3333, 0.4343], ["N", 0.8333, 0.6667, 0.4343], ["N", 0.8333, 0.1667, 0.4343], ["Ga", 0.0, 0.5, 0.391], ["Ga", 0.1667, 0.8333, 0.391], ["Ga", 0.0, 0.0, 0.391], ["Ga", 0.1667, 0.3333, 0.391], ["Ga", 0.3333, 0.6667, 0.391], ["Ga", 0.3333, 0.1667, 0.391], ["Ga", 0.5, 0.5, 0.391], ["Ga", 0.6667, 0.8333, 0.391], ["Ga", 0.5, 0.0, 0.391], ["Ga", 0.6667, 0.3333, 0.391], ["Ga", 0.8333, 0.6667, 0.391], ["Ga", 0.8333, 0.1667, 0.391], ["N", 0.1667, 0.6667, 0.3768], ["N", 0.3333, 1.0, 0.3768], ["N", 0.1667, 0.1667, 0.3768], ["N", 0.3333, 0.5, 0.3768], ["N", 0.5, 0.8333, 0.3768], ["N", 0.5, 0.3333, 0.3768], ["N", 0.6667, 0.6667, 0.3768], ["N", 0.8333, 1.0, 0.3768], ["N", 0.6667, 0.1667, 0.3768], ["N", 0.8333, 0.5, 0.3768], ["N", 0.0, 0.8333, 0.3768], ["N", 1.0, 0.3333, 0.3768], ["H", 0.3333, 1.0, 0.3543], ["H", 0.1667, 0.1667, 0.3543], ["H", 0.3333, 0.5, 0.3543], ["H", 0.5, 0.8333, 0.3543], ["H", 0.6667, 0.6667, 0.3543], ["H", 0.6667, 0.1667, 0.3543], ["H", 0.8333, 0.5, 0.3543], ["H", 0.0, 0.8333, 0.3543], ["H", 1.0, 0.3333, 0.3543], ["Ga", 0.9979, 0.504, 0.0023], ["Ga", 0.1713, 0.841, 0.0016], ["Ga", 0.0023, 0.0049, 0.9973], ["Ga", 0.1684, 0.3375, 0.9997], ["Ga", 0.3293, 0.666, 0.9994], ["Ga", 0.3385, 0.1735, 0.9991], ["Ga", 0.4975, 0.5023, 0.0018], ["Ga", 0.6737, 0.8418, 0.9977], ["Ga", 0.5027, 0.0042, 0.0076], ["Ga", 0.6717, 0.343, 0.9979], ["Ga", 0.8344, 0.6698, 0.0009], ["Ga", 0.8301, 0.1723, 0.9977], ["N", 0.1678, 0.6723, 0.0146], ["N", 0.3382, 0.0083, 0.0154], ["N", 0.1693, 0.169, 0.0129], ["N", 0.3307, 0.5031, 0.0155], ["N", 0.5015, 0.8348, 0.013], ["N", 0.5038, 0.3364, 0.0138], ["N", 0.6679, 0.6732, 0.0137], ["N", 0.8368, 0.0075, 0.0127], ["N", 0.6671, 0.1748, 0.0141], ["N", 0.8314, 0.5028, 0.0157], ["N", 0.0019, 0.8401, 0.0139], ["N", 0.9981, 0.3344, 0.0137], ["Ga", 0.167, 0.6671, 0.0577], ["Ga", 0.3327, 0.0014, 0.0587], ["Ga", 0.1666, 0.1667, 0.0567], ["Ga", 0.3324, 0.4998, 0.0579], ["Ga", 0.5004, 0.8313, 0.0577], ["Ga", 0.5009, 0.3332, 0.0571], ["Ga", 0.6673, 0.6679, 0.0571], ["Ga", 0.8343, 0.0011, 0.0564], ["Ga", 0.6692, 0.1701, 0.058], ["Ga", 0.8327, 0.5001, 0.058], ["Ga", 0.9996, 0.8345, 0.0572], ["Ga", 0.9999, 0.3329, 0.0571], ["N", 0.0, 0.5, 0.0716], ["N", 0.1667, 0.8333, 0.0716], ["N", 0.0, 0.0, 0.0716], ["N", 0.1667, 0.3333, 0.0716], ["N", 0.3333, 0.6667, 0.0716], ["N", 0.3333, 0.1667, 0.0716], ["N", 0.5, 0.5, 0.0716], ["N", 0.6667, 0.8333, 0.0716], ["N", 0.5, 0.0, 0.0716], ["N", 0.6667, 0.3333, 0.0716], ["N", 0.8333, 0.6667, 0.0716], ["N", 0.8333, 0.1667, 0.0716], ["Ga", 0.0, 0.5, 0.1149], ["Ga", 0.1667, 0.8333, 0.1149], ["Ga", 0.0, 0.0, 0.1149], ["Ga", 0.1667, 0.3333, 0.1149], ["Ga", 0.3333, 0.6667, 0.1149], ["Ga", 0.3333, 0.1667, 0.1149], ["Ga", 0.5, 0.5, 0.1149], ["Ga", 0.6667, 0.8333, 0.1149], ["Ga", 0.5, 0.0, 0.1149], ["Ga", 0.6667, 0.3333, 0.1149], ["Ga", 0.8333, 0.6667, 0.1149], ["Ga", 0.8333, 0.1667, 0.1149], ["N", 0.1667, 0.6667, 0.1291], ["N", 0.3333, 1.0, 0.1291], ["N", 0.1667, 0.1667, 0.1291], ["N", 0.3333, 0.5, 0.1291], ["N", 0.5, 0.8333, 0.1291], ["N", 0.5, 0.3333, 0.1291], ["N", 0.6667, 0.6667, 0.1291], ["N", 0.8333, 1.0, 0.1291], ["N", 0.6667, 0.1667, 0.1291], ["N", 0.8333, 0.5, 0.1291], ["N", 0.0, 0.8333, 0.1291], ["N", 1.0, 0.3333, 0.1291], ["Ga", 0.1667, 0.6667, 0.1724], ["Ga", 0.3333, 1.0, 0.1724], ["Ga", 0.1667, 0.1667, 0.1724], ["Ga", 0.3333, 0.5, 0.1724], ["Ga", 0.5, 0.8333, 0.1724], ["Ga", 0.5, 0.3333, 0.1724], ["Ga", 0.6667, 0.6667, 0.1724], ["Ga", 0.8333, 1.0, 0.1724], ["Ga", 0.6667, 0.1667, 0.1724], ["Ga", 0.8333, 0.5, 0.1724], ["Ga", 0.0, 0.8333, 0.1724], ["Ga", 1.0, 0.3333, 0.1724], ["N", 0.0, 0.5, 0.1866], ["N", 0.1667, 0.8333, 0.1866], ["N", 0.0, 0.0, 0.1866], ["N", 0.1667, 0.3333, 0.1866], ["N", 0.3333, 0.6667, 0.1866], ["N", 0.3333, 0.1667, 0.1866], ["N", 0.5, 0.5, 0.1866], ["N", 0.6667, 0.8333, 0.1866], ["N", 0.5, 0.0, 0.1866], ["N", 0.6667, 0.3333, 0.1866], ["N", 0.8333, 0.6667, 0.1866], ["N", 0.8333, 0.1667, 0.1866], ["Ga", 0.0, 0.5, 0.2299], ["Ga", 0.1667, 0.8333, 0.2299], ["Ga", 0.0, 0.0, 0.2299], ["Ga", 0.1667, 0.3333, 0.2299], ["Ga", 0.3333, 0.6667, 0.2299], ["Ga", 0.3333, 0.1667, 0.2299], ["Ga", 0.5, 0.5, 0.2299], ["Ga", 0.6667, 0.8333, 0.2299], ["Ga", 0.5, 0.0, 0.2299], ["Ga", 0.6667, 0.3333, 0.2299], ["Ga", 0.8333, 0.6667, 0.2299], ["Ga", 0.8333, 0.1667, 0.2299], ["N", 0.1667, 0.6667, 0.2441], ["N", 0.3333, 1.0, 0.2441], ["N", 0.1667, 0.1667, 0.2441], ["N", 0.3333, 0.5, 0.2441], ["N", 0.5, 0.8333, 0.2441], ["N", 0.5, 0.3333, 0.2441], ["N", 0.6667, 0.6667, 0.2441], ["N", 0.8333, 1.0, 0.2441], ["N", 0.6667, 0.1667, 0.2441], ["N", 0.8333, 0.5, 0.2441], ["N", 0.0, 0.8333, 0.2441], ["N", 1.0, 0.3333, 0.2441], ["H", 0.3333, 1.0, 0.2666], ["H", 0.1667, 0.1667, 0.2666], ["H", 0.3333, 0.5, 0.2666], ["H", 0.5, 0.8333, 0.2666], ["H", 0.6667, 0.6667, 0.2666], ["H", 0.6667, 0.1667, 0.2666], ["H", 0.8333, 0.5, 0.2666], ["H", 0.0, 0.8333, 0.2666], ["H", 1.0, 0.3333, 0.2666], ["Tm", 0.5734, 0.9691, 0.7372], ["Tm", 0.797, 0.3313, 0.754], ["Be", 0.986, 0.6717, 0.779], ["O", 0.2996, 0.4752, 0.7046], ["O", 0.4795, 0.7972, 0.7043], ["O", 0.2198, 0.3599, 0.6576], ["O", 0.6152, 0.5762, 0.7337], ["O", 0.168, 0.6538, 0.8208], ["O", 0.7851, 0.2811, 0.8039], ["O", 0.141, 0.5219, 0.8879], ["O", 0.7765, 0.1516, 0.9586], ["O", 0.5, 0.5343, 0.6621], ["O", 0.51, 0.5999, 0.8483], ["Be", 0.8543, 0.5224, 0.949], ["Be", 0.5885, 0.755, 0.8276], ["Be", 0.5321, 0.9108, 0.8979], ["Tm", 0.1622, 0.9742, 0.7487], ["O", 0.2065, 0.0009, 0.9133], ["O", 0.017, 0.9963, 0.6583], ["O", 0.9648, 0.2865, 0.9183], ["Tm", 0.4114, 0.3661, 0.856], ["O", 0.1785, 0.3179, 0.7502], ["Tm", 0.6538, 0.4801, 0.6962], ["Tm", 0.7668, 0.2804, 0.9178], ["Tm", 0.5074, 0.6711, 0.9385], ["O", 0.8558, 0.6579, 0.961], ["O", 0.1458, 0.7356, 0.9102], ["O", 0.1641, 0.8506, 0.6619], ["Be", 0.4639, 0.2719, 0.7421], ["O", 0.4009, 0.5257, 0.7796], ["O", 0.2043, 0.219, 0.8044], ["O", 0.4755, 0.4887, 0.9624], ["O", 0.2919, 0.1359, 0.8521], ["O", 0.9509, 0.1915, 0.8286], ["Be", 0.3352, 0.5124, 0.6703], ["Be", 0.2355, 0.4595, 0.7732], ["Tm", 0.6193, 0.5328, 0.7817], ["Tm", 0.2755, 0.7895, 0.6919], ["O", 0.5156, 0.0889, 0.8479], ["O", 0.6576, 0.3103, 0.6636], ["O", 0.0933, 0.6587, 0.7154], ["Be", 0.5067, 0.8172, 0.6703], ["O", 0.1634, 0.3368, 0.9591], ["O", 0.6782, 0.8517, 0.9565], ["O", 0.8484, 0.6545, 0.7929], ["O", 0.8201, 0.1299, 0.66], ["Be", 0.8686, 0.6266, 0.8842], ["O", 0.9814, 0.5049, 0.962], ["O", 0.8288, 0.4715, 0.7122], ["O", 0.305, 0.133, 0.6617], ["O", 0.463, 0.7807, 0.7638], ["Be", 0.2034, 0.0854, 0.8197], ["Tm", 0.4818, 0.1301, 0.6867], ["O", 0.2262, 0.5671, 0.7504], ["O", 0.8871, 0.5308, 0.9119], ["O", 0.7567, 0.9481, 0.7292], ["O", 0.6514, 0.8206, 0.6595], ["Tm", 0.5192, 0.1871, 0.8004], ["O", 0.2028, 0.8865, 0.9626], ["O", 0.7306, 0.5574, 0.8657], ["O", 0.0258, 0.1133, 0.894], ["O", 0.3496, 0.3406, 0.9019], ["Tm", 0.8593, 0.9921, 0.6865], ["O", 0.9871, 0.5314, 0.7728], ["O", 0.0097, 0.3925, 0.7269], ["O", 0.4461, 0.7582, 0.8201], ["O", 0.4892, 0.7542, 0.8942], ["O", 0.2251, 0.388, 0.8479], ["Tm", 0.7239, 0.0873, 0.8462], ["Tm", 0.1856, 0.1976, 0.9298], ["Tm", 0.0272, 0.3012, 0.8738], ["Tm", 0.7876, 0.4388, 0.8397], ["O", 0.0018, 0.0074, 0.9553], ["O", 0.9689, 0.9724, 0.764], ["Be", 0.5033, 0.1092, 0.8836], ["Tm", 0.8682, 0.8591, 0.8029], ["Tm", 0.1325, 0.493, 0.9369], ["O", 0.3088, 0.0192, 0.808], ["O", 0.9846, 0.6206, 0.861], ["O", 0.7256, 0.8826, 0.8418], ["O", 0.771, 0.6546, 0.6629], ["Be", 0.4791, 0.6941, 0.7892], ["O", 0.6127, 0.5911, 0.9142], ["O", 0.5376, 0.0318, 0.7795], ["O", 0.32, 0.6488, 0.9589], ["O", 0.136, 0.0147, 0.7057], ["O", 0.6005, 0.3321, 0.7611], ["O", 0.5712, 0.2497, 0.8992], ["O", 0.8237, 0.296, 0.867], ["Be", 0.6426, 0.6753, 0.661], ["O", 0.1049, 0.4007, 0.7975], ["O", 0.1305, 0.797, 0.7723], ["Be", 0.2807, 0.0192, 0.9441], ["Tm", 0.0847, 0.9788, 0.8726], ["O", 0.3475, 0.1706, 0.9571], ["Be", 0.012, 0.2529, 0.7392], ["Be", 0.9702, 0.567, 0.6954], ["O", 0.6384, 0.729, 0.7958], ["Be", 0.8745, 0.0281, 0.7514], ["O", 0.3708, 0.9697, 0.7205], ["Be", 0.1216, 0.724, 0.8451], ["Be", 0.3379, 0.0193, 0.8435], ["O", 0.0014, 0.18, 0.7081], ["Be", 0.0484, 0.5995, 0.8923], ["O", 0.3512, 0.6663, 0.6595], ["Be", 0.181, 0.4441, 0.7271], ["O", 0.456, 0.2924, 0.7088], ["Tm", 0.8424, 0.0434, 0.9314], ["O", 0.0505, 0.9577, 0.8272], ["O", 0.9098, 0.7903, 0.8925], ["O", 0.4259, 0.9627, 0.9002], ["Be", 0.2617, 0.8745, 0.8958], ["O", 0.7012, 0.376, 0.9564], ["Tm", 0.4577, 0.6327, 0.7327], ["Tm", 0.5315, 0.3863, 0.9294], ["O", 0.8943, 0.177, 0.7647], ["Tm", 0.3281, 0.6185, 0.8568], ["Tm", 0.6842, 0.7154, 0.8777], ["Tm", 0.8551, 0.2977, 0.6875], ["Be", 0.1438, 0.9792, 0.6722], ["Be", 0.0816, 0.5587, 0.7419], ["O", 0.3259, 0.187, 0.7589], ["O", 0.6801, 0.1804, 0.7172], ["Tm", 0.3364, 0.8418, 0.7915], ["Be", 0.2381, 0.2471, 0.7718], ["O", 0.2278, 0.8699, 0.8594], ["O", 0.577, 0.3856, 0.821], ["Be", 0.0878, 0.5312, 0.7983], ["O", 0.4804, 0.9517, 0.661], ["Tm", 0.0201, 0.8043, 0.9342], ["Tm", 0.2252, 0.2389, 0.6948], ["Be", 0.1322, 0.2971, 0.8194], ["O", 0.6923, 0.0334, 0.8954], ["O", 0.9819, 0.5003, 0.6649], ["Be", 0.9205, 0.2494, 0.7986]]}, "structure_after_r2scan": {"lattice_angstrom": [[9.567, 5.524, 0.0], [-9.567, 5.524, 0.0], [0.0, 0.0, 45.19]], "sites_fractional": [["Ga", 0.9979, 0.5012, 0.6236], ["Ga", 0.1655, 0.8314, 0.6214], ["Ga", 0.0031, 0.9967, 0.6197], ["Ga", 0.1661, 0.3298, 0.6196], ["Ga", 0.3307, 0.6621, 0.619], ["Ga", 0.3282, 0.1612, 0.6209], ["Ga", 0.4918, 0.4939, 0.6199], ["Ga", 0.664, 0.8332, 0.6164], ["Ga", 0.495, 0.9915, 0.6208], ["Ga", 0.6635, 0.327, 0.6227], ["Ga", 0.828, 0.6627, 0.6226], ["Ga", 0.832, 0.16, 0.62], ["N", 0.1634, 0.6636, 0.6074], ["N", 0.3323, 0.9969, 0.6062], ["N", 0.1652, 0.1636, 0.6054], ["N", 0.3313, 0.4977, 0.6048], ["N", 0.4965, 0.8296, 0.6048], ["N", 0.4979, 0.3298, 0.6079], ["N", 0.6623, 0.6623, 0.6063], ["N", 0.8351, 0.9962, 0.6056], ["N", 0.6638, 0.161, 0.6073], ["N", 0.8291, 0.4966, 0.6083], ["N", 0.9954, 0.8253, 0.607], ["N", 0.9977, 0.3334, 0.6079], ["Ga", 0.1656, 0.6662, 0.5639], ["Ga", 0.3332, 0.9996, 0.5635], ["Ga", 0.167, 0.1665, 0.563], ["Ga", 0.3334, 0.4999, 0.5626], ["Ga", 0.499, 0.8333, 0.5624], ["Ga", 0.4998, 0.3326, 0.564], ["Ga", 0.6665, 0.6654, 0.5632], ["Ga", 0.8346, 0.0003, 0.5627], ["Ga", 0.6659, 0.166, 0.5639], ["Ga", 0.8329, 0.4997, 0.5646], ["Ga", 0.9992, 0.8317, 0.5638], ["Ga", 0.0001, 0.3343, 0.5642], ["N", 0.0, 0.5, 0.5493], ["N", 0.1667, 0.8333, 0.5493], ["N", 0.0, 0.0, 0.5493], ["N", 0.1667, 0.3333, 0.5493], ["N", 0.3333, 0.6667, 0.5493], ["N", 0.3333, 0.1667, 0.5493], ["N", 0.5, 0.5, 0.5493], ["N", 0.6667, 0.8333, 0.5493], ["N", 0.5, 0.0, 0.5493], ["N", 0.6667, 0.3333, 0.5493], ["N", 0.8333, 0.6667, 0.5493], ["N", 0.8333, 0.1667, 0.5493], ["Ga", 0.0, 0.5, 0.5059], ["Ga", 0.1667, 0.8333, 0.5059], ["Ga", 0.0, 0.0, 0.5059], ["Ga", 0.1667, 0.3333, 0.5059], ["Ga", 0.3333, 0.6667, 0.5059], ["Ga", 0.3333, 0.1667, 0.5059], ["Ga", 0.5, 0.5, 0.5059], ["Ga", 0.6667, 0.8333, 0.5059], ["Ga", 0.5, 0.0, 0.5059], ["Ga", 0.6667, 0.3333, 0.5059], ["Ga", 0.8333, 0.6667, 0.5059], ["Ga", 0.8333, 0.1667, 0.5059], ["N", 0.1667, 0.6667, 0.4918], ["N", 0.3333, 1.0, 0.4918], ["N", 0.1667, 0.1667, 0.4918], ["N", 0.3333, 0.5, 0.4918], ["N", 0.5, 0.8333, 0.4918], ["N", 0.5, 0.3333, 0.4918], ["N", 0.6667, 0.6667, 0.4918], ["N", 0.8333, 1.0, 0.4918], ["N", 0.6667, 0.1667, 0.4918], ["N", 0.8333, 0.5, 0.4918], ["N", 0.0, 0.8333, 0.4918], ["N", 1.0, 0.3333, 0.4918], ["Ga", 0.1667, 0.6667, 0.4485], ["Ga", 0.3333, 1.0, 0.4485], ["Ga", 0.1667, 0.1667, 0.4485], ["Ga", 0.3333, 0.5, 0.4485], ["Ga", 0.5, 0.8333, 0.4485], ["Ga", 0.5, 0.3333, 0.4485], ["Ga", 0.6667, 0.6667, 0.4485], ["Ga", 0.8333, 1.0, 0.4485], ["Ga", 0.6667, 0.1667, 0.4485], ["Ga", 0.8333, 0.5, 0.4485], ["Ga", 0.0, 0.8333, 0.4485], ["Ga", 1.0, 0.3333, 0.4485], ["N", 0.0, 0.5, 0.4343], ["N", 0.1667, 0.8333, 0.4343], ["N", 0.0, 0.0, 0.4343], ["N", 0.1667, 0.3333, 0.4343], ["N", 0.3333, 0.6667, 0.4343], ["N", 0.3333, 0.1667, 0.4343], ["N", 0.5, 0.5, 0.4343], ["N", 0.6667, 0.8333, 0.4343], ["N", 0.5, 0.0, 0.4343], ["N", 0.6667, 0.3333, 0.4343], ["N", 0.8333, 0.6667, 0.4343], ["N", 0.8333, 0.1667, 0.4343], ["Ga", 0.0, 0.5, 0.391], ["Ga", 0.1667, 0.8333, 0.391], ["Ga", 0.0, 0.0, 0.391], ["Ga", 0.1667, 0.3333, 0.391], ["Ga", 0.3333, 0.6667, 0.391], ["Ga", 0.3333, 0.1667, 0.391], ["Ga", 0.5, 0.5, 0.391], ["Ga", 0.6667, 0.8333, 0.391], ["Ga", 0.5, 0.0, 0.391], ["Ga", 0.6667, 0.3333, 0.391], ["Ga", 0.8333, 0.6667, 0.391], ["Ga", 0.8333, 0.1667, 0.391], ["N", 0.1667, 0.6667, 0.3768], ["N", 0.3333, 1.0, 0.3768], ["N", 0.1667, 0.1667, 0.3768], ["N", 0.3333, 0.5, 0.3768], ["N", 0.5, 0.8333, 0.3768], ["N", 0.5, 0.3333, 0.3768], ["N", 0.6667, 0.6667, 0.3768], ["N", 0.8333, 1.0, 0.3768], ["N", 0.6667, 0.1667, 0.3768], ["N", 0.8333, 0.5, 0.3768], ["N", 0.0, 0.8333, 0.3768], ["N", 1.0, 0.3333, 0.3768], ["H", 0.3333, 1.0, 0.3543], ["H", 0.1667, 0.1667, 0.3543], ["H", 0.3333, 0.5, 0.3543], ["H", 0.5, 0.8333, 0.3543], ["H", 0.6667, 0.6667, 0.3543], ["H", 0.6667, 0.1667, 0.3543], ["H", 0.8333, 0.5, 0.3543], ["H", 0.0, 0.8333, 0.3543], ["H", 1.0, 0.3333, 0.3543], ["Ga", 0.9984, 0.5025, 0.0026], ["Ga", 0.1722, 0.8399, 0.0016], ["Ga", 0.003, 0.0033, 0.9974], ["Ga", 0.1697, 0.3363, 0.9996], ["Ga", 0.3291, 0.6642, 0.9997], ["Ga", 0.3392, 0.172, 0.9989], ["Ga", 0.4976, 0.5007, 0.0015], ["Ga", 0.6742, 0.8407, 0.9981], ["Ga", 0.5035, 0.0034, 0.007], ["Ga", 0.6722, 0.3417, 0.9981], ["Ga", 0.835, 0.6681, 0.001], ["Ga", 0.8304, 0.1706, 0.9977], ["N", 0.168, 0.6711, 0.0148], ["N", 0.339, 0.0073, 0.0154], ["N", 0.1703, 0.1679, 0.013], ["N", 0.3317, 0.5017, 0.0157], ["N", 0.5018, 0.834, 0.0132], ["N", 0.5043, 0.3352, 0.0139], ["N", 0.6684, 0.6718, 0.0137], ["N", 0.8376, 0.0065, 0.0129], ["N", 0.6679, 0.1737, 0.0142], ["N", 0.832, 0.5013, 0.0159], ["N", 0.0025, 0.8386, 0.014], ["N", 0.9991, 0.3329, 0.0138], ["Ga", 0.167, 0.6671, 0.0577], ["Ga", 0.3329, 0.0015, 0.0585], ["Ga", 0.1667, 0.1665, 0.0565], ["Ga", 0.3325, 0.4996, 0.0578], ["Ga", 0.5003, 0.8313, 0.0575], ["Ga", 0.5009, 0.3332, 0.057], ["Ga", 0.6671, 0.6675, 0.057], ["Ga", 0.8346, 0.0011, 0.0563], ["Ga", 0.6691, 0.1701, 0.0578], ["Ga", 0.8326, 0.5, 0.0581], ["Ga", 0.9998, 0.8345, 0.0571], ["Ga", 0.0, 0.3325, 0.0569], ["N", 0.0, 0.5, 0.0716], ["N", 0.1667, 0.8333, 0.0716], ["N", 0.0, 0.0, 0.0716], ["N", 0.1667, 0.3333, 0.0716], ["N", 0.3333, 0.6667, 0.0716], ["N", 0.3333, 0.1667, 0.0716], ["N", 0.5, 0.5, 0.0716], ["N", 0.6667, 0.8333, 0.0716], ["N", 0.5, 0.0, 0.0716], ["N", 0.6667, 0.3333, 0.0716], ["N", 0.8333, 0.6667, 0.0716], ["N", 0.8333, 0.1667, 0.0716], ["Ga", 0.0, 0.5, 0.1149], ["Ga", 0.1667, 0.8333, 0.1149], ["Ga", 0.0, 0.0, 0.1149], ["Ga", 0.1667, 0.3333, 0.1149], ["Ga", 0.3333, 0.6667, 0.1149], ["Ga", 0.3333, 0.1667, 0.1149], ["Ga", 0.5, 0.5, 0.1149], ["Ga", 0.6667, 0.8333, 0.1149], ["Ga", 0.5, 0.0, 0.1149], ["Ga", 0.6667, 0.3333, 0.1149], ["Ga", 0.8333, 0.6667, 0.1149], ["Ga", 0.8333, 0.1667, 0.1149], ["N", 0.1667, 0.6667, 0.1291], ["N", 0.3333, 1.0, 0.1291], ["N", 0.1667, 0.1667, 0.1291], ["N", 0.3333, 0.5, 0.1291], ["N", 0.5, 0.8333, 0.1291], ["N", 0.5, 0.3333, 0.1291], ["N", 0.6667, 0.6667, 0.1291], ["N", 0.8333, 1.0, 0.1291], ["N", 0.6667, 0.1667, 0.1291], ["N", 0.8333, 0.5, 0.1291], ["N", 0.0, 0.8333, 0.1291], ["N", 1.0, 0.3333, 0.1291], ["Ga", 0.1667, 0.6667, 0.1724], ["Ga", 0.3333, 1.0, 0.1724], ["Ga", 0.1667, 0.1667, 0.1724], ["Ga", 0.3333, 0.5, 0.1724], ["Ga", 0.5, 0.8333, 0.1724], ["Ga", 0.5, 0.3333, 0.1724], ["Ga", 0.6667, 0.6667, 0.1724], ["Ga", 0.8333, 1.0, 0.1724], ["Ga", 0.6667, 0.1667, 0.1724], ["Ga", 0.8333, 0.5, 0.1724], ["Ga", 0.0, 0.8333, 0.1724], ["Ga", 1.0, 0.3333, 0.1724], ["N", 0.0, 0.5, 0.1866], ["N", 0.1667, 0.8333, 0.1866], ["N", 0.0, 0.0, 0.1866], ["N", 0.1667, 0.3333, 0.1866], ["N", 0.3333, 0.6667, 0.1866], ["N", 0.3333, 0.1667, 0.1866], ["N", 0.5, 0.5, 0.1866], ["N", 0.6667, 0.8333, 0.1866], ["N", 0.5, 0.0, 0.1866], ["N", 0.6667, 0.3333, 0.1866], ["N", 0.8333, 0.6667, 0.1866], ["N", 0.8333, 0.1667, 0.1866], ["Ga", 0.0, 0.5, 0.2299], ["Ga", 0.1667, 0.8333, 0.2299], ["Ga", 0.0, 0.0, 0.2299], ["Ga", 0.1667, 0.3333, 0.2299], ["Ga", 0.3333, 0.6667, 0.2299], ["Ga", 0.3333, 0.1667, 0.2299], ["Ga", 0.5, 0.5, 0.2299], ["Ga", 0.6667, 0.8333, 0.2299], ["Ga", 0.5, 0.0, 0.2299], ["Ga", 0.6667, 0.3333, 0.2299], ["Ga", 0.8333, 0.6667, 0.2299], ["Ga", 0.8333, 0.1667, 0.2299], ["N", 0.1667, 0.6667, 0.2441], ["N", 0.3333, 1.0, 0.2441], ["N", 0.1667, 0.1667, 0.2441], ["N", 0.3333, 0.5, 0.2441], ["N", 0.5, 0.8333, 0.2441], ["N", 0.5, 0.3333, 0.2441], ["N", 0.6667, 0.6667, 0.2441], ["N", 0.8333, 1.0, 0.2441], ["N", 0.6667, 0.1667, 0.2441], ["N", 0.8333, 0.5, 0.2441], ["N", 0.0, 0.8333, 0.2441], ["N", 1.0, 0.3333, 0.2441], ["H", 0.3333, 1.0, 0.2666], ["H", 0.1667, 0.1667, 0.2666], ["H", 0.3333, 0.5, 0.2666], ["H", 0.5, 0.8333, 0.2666], ["H", 0.6667, 0.6667, 0.2666], ["H", 0.6667, 0.1667, 0.2666], ["H", 0.8333, 0.5, 0.2666], ["H", 0.0, 0.8333, 0.2666], ["H", 1.0, 0.3333, 0.2666], ["Tm", 0.5869, 0.9655, 0.739], ["Tm", 0.8058, 0.3266, 0.754], ["Be", 0.9887, 0.6672, 0.7791], ["O", 0.2974, 0.4679, 0.7047], ["O", 0.4842, 0.7956, 0.7043], ["O", 0.2149, 0.352, 0.6581], ["O", 0.6153, 0.5694, 0.7336], ["O", 0.1674, 0.6475, 0.8213], ["O", 0.7887, 0.2824, 0.8046], ["O", 0.138, 0.5132, 0.8876], ["O", 0.7747, 0.1467, 0.9588], ["O", 0.4993, 0.5295, 0.662], ["O", 0.5111, 0.5938, 0.8485], ["Be", 0.8545, 0.5177, 0.9495], ["Be", 0.5882, 0.7469, 0.8278], ["Be", 0.5302, 0.9053, 0.8981], ["Tm", 0.1835, 0.9704, 0.7497], ["O", 0.2051, 0.9966, 0.9135], ["O", 0.0242, 0.997, 0.6601], ["O", 0.9648, 0.278, 0.9189], ["Tm", 0.4105, 0.359, 0.855], ["O", 0.1797, 0.312, 0.7505], ["Tm", 0.6547, 0.4779, 0.6961], ["Tm", 0.767, 0.275, 0.9183], ["Tm", 0.5064, 0.6709, 0.9386], ["O", 0.8576, 0.6542, 0.9615], ["O", 0.1485, 0.7288, 0.9101], ["O", 0.1694, 0.8469, 0.6618], ["Be", 0.4724, 0.2779, 0.7422], ["O", 0.4033, 0.519, 0.7793], ["O", 0.2043, 0.213, 0.8046], ["O", 0.4763, 0.486, 0.9623], ["O", 0.2897, 0.1277, 0.8514], ["O", 0.9498, 0.186, 0.8285], ["Be", 0.3303, 0.5044, 0.6707], ["Be", 0.2375, 0.4551, 0.7732], ["Tm", 0.6244, 0.5291, 0.7816], ["Tm", 0.2788, 0.785, 0.6929], ["O", 0.511, 0.0816, 0.8481], ["O", 0.6566, 0.3048, 0.6637], ["O", 0.0945, 0.6552, 0.7158], ["Be", 0.5052, 0.8123, 0.6703], ["O", 0.1656, 0.3335, 0.9593], ["O", 0.6776, 0.8503, 0.9571], ["O", 0.854, 0.6569, 0.7921], ["O", 0.8337, 0.1343, 0.6603], ["Be", 0.868, 0.6184, 0.8845], ["O", 0.9805, 0.4998, 0.9625], ["O", 0.8311, 0.4702, 0.7119], ["O", 0.31, 0.1323, 0.6611], ["O", 0.4655, 0.7735, 0.7639], ["Be", 0.2006, 0.078, 0.8192], ["Tm", 0.479, 0.122, 0.6887], ["O", 0.2252, 0.5606, 0.7499], ["O", 0.8887, 0.5253, 0.9126], ["O", 0.7586, 0.9251, 0.7284], ["O", 0.6482, 0.8157, 0.6587], ["Tm", 0.5119, 0.1829, 0.798], ["O", 0.2047, 0.8827, 0.9626], ["O", 0.7267, 0.5451, 0.8673], ["O", 0.0246, 0.105, 0.8944], ["O", 0.3541, 0.3392, 0.9018], ["Tm", 0.8487, 0.9775, 0.6848], ["O", 0.9893, 0.5255, 0.7727], ["O", 0.007, 0.3698, 0.7235], ["O", 0.4462, 0.7488, 0.82], ["O", 0.4845, 0.7481, 0.8942], ["O", 0.2243, 0.3802, 0.8483], ["Tm", 0.718, 0.0779, 0.8456], ["Tm", 0.1882, 0.1935, 0.9296], ["Tm", 0.0247, 0.2914, 0.8736], ["Tm", 0.7835, 0.426, 0.8406], ["O", 0.0023, 0.0036, 0.9557], ["O", 0.9879, 0.9656, 0.7619], ["Be", 0.5015, 0.1039, 0.8836], ["Tm", 0.8702, 0.8621, 0.8003], ["Tm", 0.1299, 0.4877, 0.9366], ["O", 0.3048, 0.0101, 0.8069], ["O", 0.9832, 0.613, 0.8612], ["O", 0.7231, 0.8777, 0.842], ["O", 0.771, 0.655, 0.6628], ["Be", 0.4812, 0.6854, 0.7892], ["O", 0.6201, 0.5984, 0.9155], ["O", 0.5453, 0.0271, 0.7815], ["O", 0.3167, 0.6433, 0.9596], ["O", 0.1672, 0.0134, 0.706], ["O", 0.6101, 0.3325, 0.7602], ["O", 0.5716, 0.2441, 0.8993], ["O", 0.8214, 0.2856, 0.8679], ["Be", 0.64, 0.6705, 0.6605], ["O", 0.1136, 0.401, 0.7981], ["O", 0.1385, 0.7827, 0.7712], ["Be", 0.282, 0.0153, 0.9438], ["Tm", 0.0845, 0.9723, 0.8721], ["O", 0.3485, 0.1665, 0.9572], ["Be", 0.0095, 0.241, 0.7407], ["Be", 0.9724, 0.5666, 0.6956], ["O", 0.64, 0.7228, 0.7961], ["Be", 0.9071, 0.0144, 0.7419], ["O", 0.3801, 0.9619, 0.7229], ["Be", 0.1197, 0.7176, 0.8449], ["Be", 0.3373, 0.0135, 0.8428], ["O", 0.997, 0.1311, 0.7156], ["Be", 0.0505, 0.594, 0.8918], ["O", 0.3494, 0.6609, 0.6598], ["Be", 0.1753, 0.4356, 0.7268], ["O", 0.456, 0.2895, 0.709], ["Tm", 0.8437, 0.0397, 0.9311], ["O", 0.0476, 0.9508, 0.8265], ["O", 0.9115, 0.7824, 0.8922], ["O", 0.4253, 0.9587, 0.9008], ["Be", 0.2631, 0.8669, 0.8953], ["O", 0.7014, 0.3731, 0.9567], ["Tm", 0.4578, 0.6265, 0.7322], ["Tm", 0.538, 0.39, 0.9285], ["O", 0.8913, 0.1798, 0.7656], ["Tm", 0.327, 0.6114, 0.8567], ["Tm", 0.6875, 0.7104, 0.8773], ["Tm", 0.8447, 0.2993, 0.6862], ["Be", 0.1549, 0.9774, 0.6724], ["Be", 0.0941, 0.5763, 0.7441], ["O", 0.3415, 0.1921, 0.7611], ["O", 0.6791, 0.1734, 0.7167], ["Tm", 0.3431, 0.8345, 0.792], ["Be", 0.2425, 0.2449, 0.7722], ["O", 0.227, 0.8634, 0.8593], ["O", 0.5768, 0.38, 0.8205], ["Be", 0.089, 0.5251, 0.7988], ["O", 0.4808, 0.9484, 0.6612], ["Tm", 0.0211, 0.7971, 0.934], ["Tm", 0.2242, 0.229, 0.6955], ["Be", 0.1326, 0.2927, 0.8193], ["O", 0.6904, 0.0253, 0.8957], ["O", 0.9815, 0.5038, 0.6644], ["Be", 0.9132, 0.2398, 0.7988]]}, "definitions": "The barrier for holes is the channel's valence edge less the insulator's, and that for electrons is the insulator's conduction edge less the channel's. By our own rule, the glass's valence edge passes over one filled level for every 20 anions, which in oxides usually puts it 0.2 to 0.7 eV under the highest, and with nitrogen can put it further. Its conduction edge passes over up to as many empty levels that are spread over fewer than ten atoms.", "run_times": ["r²SCAN and HSE06 on the channel's crystal in our DFT code (4 atoms): 11 s on 16 vCPUs (Intel Xeon).", "melt, quench and vibrations of the glass with PET-MAD, 6 runs (117 atoms): 2,082 to 2,470 s each on 4 vCPUs (AMD EPYC).", "r²SCAN relaxation of the glass in our DFT code, 6 runs (117 atoms): 96 to 357 s each on 16 vCPUs (AMD EPYC, Intel Xeon).", "levels of the glass in our DFT code, once with HSE06 and twice with dielectric-dependent PBE0, 6 runs (117 atoms): 217 to 625 s each on 16 vCPUs (AMD EPYC, Intel Xeon).", "melt and quench of the insulator on the channel with PET-MAD, 10 runs (303 atoms): 866 to 1,833 s each on 16 vCPUs (AMD EPYC, Intel Xeon).", "r²SCAN relaxation of the stack in our DFT code, 10 runs (393 atoms): 395 to 1,281 s each on 16 vCPUs (AMD EPYC, Intel Xeon)."]}